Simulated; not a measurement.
{"formula": "Na3Cd2FeO6", "space_group": "C2/m", "property": "Bader charges", "method": {"name": "r²SCAN+U (U = 2.5 eV on Fe), with Bader's analysis of the density", "program": "our DFT code", "known_error": "In our tests on over 100 crystals, our DFT code's and VASP's mean charges of an element differed by 0.01 e in the median, and by about 0.3 e at most, in perchlorates, where our DFT code's match a calculation with all the electrons."}, "notes": ["A Bader charge is not an oxidation state: in a salt it's usually smaller, and in an alloy it also counts how the atoms share the space.", "Our own script averages the atoms' charges, and gives any maximum of the density on a bond between two like atoms of a non-metal or metalloid to those atoms.", "The remaining notes are on the crystal's structure and ground state.", "In our tests on oxides, the gap in r²SCAN with a U missed measured ones by 0.5 eV on average, and was about as often too wide as too narrow.", "r²SCAN+U can choose the wrong magnetic order, or give one to a crystal that really has none."], "values": {"mean_charges_e": {"Na": 0.87, "Cd": 1.25, "Fe": 1.99, "O": -1.18}, "mean_basin_volumes_Å3": {"Na": 8.1, "Cd": 14.5, "Fe": 6.6, "O": 13.9}}, "structure": {"cell": {"a": 5.59, "b": 9.649, "c": 5.654, "beta": 109.89}, "sites": [["Na", "2a", 0, 0, 0], ["Na", "4g", 0, 0.3372, 0], ["Cd", "4h", 0, 0.1673, 0.5], ["Fe", "2d", 0, 0.5, 0.5], ["O", "4i", 0.288, 0, 0.7001], ["O", "8j", 0.2107, 0.3588, 0.7116]], "relaxed_in": "r²SCAN+U (U = 2.5 eV on Fe)", "starting_structure": "a calculated one from the Alexandria database"}, "ground_state": {"method": "r²SCAN+U", "program": "our DFT code", "energy_above_hull_meV_per_atom": 24, "magnetic_order": "antiferromagnetic"}, "run_times": {"this_property": ["Our DFT code, r²SCAN+U single point with Bader charges (24 atoms, 144 k-points, spin-polarised): 2.1 min on 16 vCPUs (Intel Xeon)."]}}